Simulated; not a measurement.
{"formula": "ZrTiCo", "space_group": "P4/nmm", "property": "optical response and colour of a metal", "method": {"name": "r²SCAN", "program": "dft", "known_error": "In our tests on 21 metals, its reflectance near 633 nm missed the measured one by 4 percentage points in the median, but by 19 to 28 in copper, TiN and AuAl₂, and in an earlier test by 38 in VN."}, "notes": ["The spectrum is that of independent particles, without local fields or spin–orbit coupling. The free electrons' damping isn't calculated, but taken as 0.1 eV. The transitions between bands are smeared by 0.1 eV, and their lifetimes, which would smooth peaks and dips, are left out.", "A reflectance is a flat surface's at normal incidence, and the colour is that of its mirror reflection in daylight. They and ε are means over polarisations. The film is free-standing and has that mean ε, and the sunlight is AM1.5G. The sphere is far smaller than the wavelength, and a value for a range is a mean over photon energy. The dip is the lowest clear local minimum from 390 to 750 nm, and its place is only rough.", "The lowest plasmon is taken as the first energy at which ε₁ rises through zero with an ε₂ under 2, or under 5 if that zero is sharp. The strongest peak of energy loss can lie far higher. Over 8 eV ε₁ often grazes zero, so the plasmon can be many eV wide, and another zero could have counted. Its energy hasn't been tested against measurement.", "The remaining notes are on the crystal's structure and ground state.", "r²SCAN puts the magnetic metals Cr, Fe and Co too low in energy beside many of their compounds, so one that has been made can seem unstable, most of all where that element is among its competing phases."], "values": {"unscreened_plasma_energy_of_free_electrons_eV": 4.21, "least_unscreened_plasma_energy_over_polarisations_eV": 3.64, "polarisation_of_plasmon_and_onset": "along c", "lowest_plasmon_eV": 15.68, "interband_onset_eV": null, "reflectance_percent": {"450 nm": 55, "550 nm": 50, "633 nm": 55, "650 nm": 54}, "permittivity_at_633_nm": {"ε1": 7.2, "ε2": 27}, "dip_in_reflectance": {"wavelength_nm": 510, "reflectance_percent": 49}, "interband_ε2": {"0.5 eV": 28, "0.75 eV": 21, "1 eV": 19, "1.25 eV": 21, "1.5 eV": 24, "2 eV": 26, "3 eV": 25, "5 eV": 9.0}, "colour_CIELAB": {"L*": 77, "a*": 5, "b*": -2, "C*": 6}, "sunlight_absorbed_by_an_opaque_piece_percent": 46, "daylight_through_a_10_nm_film_percent": 20, "width_of_hyperbolic_range_eV": 0.0, "absorption_of_a_small_sphere_in_water_um2_per_um3": {"400 to 700 nm": 9.2, "700 to 1350 nm": 4.5}, "mean_interband_ε2_from_800_to_2500_nm": 21}, "structure": {"origin_choice": 2, "cell": {"a": 4.122, "c": 5.938}, "sites": [["Zr", "2c", 0.25, 0.25, 0.3761], ["Ti", "2a", 0.75, 0.25, 0], ["Co", "2c", 0.25, 0.25, 0.7804]], "relaxed_in": "r²SCAN", "starting_structure": "a calculated one from the Alexandria database"}, "ground_state": {"method": "r²SCAN", "program": "dft", "energy_above_hull_meV_per_atom": 72, "magnetic_order": "none"}, "notes_on_the_results": {"notes": ["The free electrons' plasma energy is 4.21 eV (3.6 across c and 5.2 along c). The plasmon is given for light polarised along c, where the crystal conducts best. That polarisation's ε₁ first rises through zero at 0.99 eV, but with an ε₂ of 26 that is too damped to count as a plasmon. The lowest zero that is sharp, or has little loss, is the plasmon at 15.68 eV.", "Up to 8 eV, the mean ε₂ of the transitions between bands has local peaks of 26 at 1.9 eV and 27 at 2.8 eV. For light polarised along c, the ε₂ of the transitions between bands is already over 1 at 0.3 eV, the lowest energy that is looked at, so no onset is given. A clear window, in which it stays under 1 just above the plasmon, is looked for only where the plasmon lies under 5 eV.", "At 633 nm, depending on the polarisation, it reflects 52% across c and 61% along c, a contrast of 10 points by the unrounded values.", "The absorption of a small sphere of it in water has no strong, clear peak between 0.5 and 5 eV, but rises to 53 μm² per μm³ by 5 eV. The sphere's plasmon needs ε₁ near −3.5 and a small ε₂.", "From 1.97 eV to 2.24 eV, ε₁ is negative for one polarisation and positive for another, and that is the widest of several such stretches. But to count as hyperbolic it has to be larger in size than ε₂ in both, and no such range is 0.05 eV wide. Within that stretch it comes nearest at 2.12 eV, where ε is 8.1 + 22i across c and −4.2 + 24i along c.", "The remaining notes are on the crystal's structure and ground state.", "Another structure of this formula, one from Alexandria in space group Imma, lies 9 meV per atom below the crystal."]}, "run_times": {"this_property": ["r²SCAN single point with independent-particle optics (6 atoms, 576 k-points, 103 bands, k·p interpolation between the k-points): 61 s on 4 vCPUs (AMD EPYC)."]}}